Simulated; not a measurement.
{"formula": "BaAu3Si", "space_group": "R3m", "property": "electric field gradients and quadrupole couplings", "method": {"name": "r²SCAN", "program": "dft", "known_error": "These runs use's own PAW data, which differ from the ground state's."}, "notes": ["The gradients are for atoms at rest. Vzz is the tensor's principal value of largest size. A coupling is the size of eQVzz/h, for the isotope's tabulated quadrupole moment Q (Stone, IAEA, INDC(NDS)-0833, 2021).", "Spin–orbit coupling is left out, which can move the gradients at and beside Au. In our tests it moved some heavy elements' by next to nothing, and Bi's in Bi₂Se₃ by over half."], "caution": "Some of these results are doubtful; see the notes after them.", "values": {"sites": {"Ba": {"Vzz_1e21_V_per_m2": -3.78, "asymmetry": 0.0, "isotope": "137Ba", "quadrupole_coupling_size_MHz": 21.6, "highest_NQR_line_MHz": 10.8}, "Au": {"Vzz_1e21_V_per_m2": -35.6, "asymmetry": 0.35, "Vzz_axis": "towards a neighbouring Si", "isotope": "197Au", "quadrupole_coupling_size_MHz": 471, "highest_NQR_line_MHz": 240}, "Si": {"Vzz_1e21_V_per_m2": 1.56, "asymmetry": 0.0}}}, "structure": {"cell": {"a": 6.799, "c": 8.737}, "sites": [["Ba", "3a", 0, 0, 0], ["Au", "9b", 0.1405, 0.8595, 0.3588], ["Si", "3a", 0, 0, 0.5941]], "relaxed_in": "r²SCAN", "starting_structure": "a calculated one from the Alexandria database"}, "ground_state": {"method": "r²SCAN", "program": "dft", "energy_above_hull_meV_per_atom": 0, "magnetic_order": "none"}, "notes_on_the_results": {"notes": ["By Löwdin's projections in the DFT code, Au's d orbitals hold 9.66 electrons, and dxy + dx²−y² − (dxz + dyz)/2 − dz² is +0.12, with z along the axis of Vzz. These counts move charge from anions to cations, so they compare only between sites with like neighbours, and to about 0.03 electron. A positive imbalance makes Vzz more positive, but uneven p orbitals, which aren't counted, often outweigh it.", "The gradient at Au is less sure than the known error says. Those of linear gold(I) were 11 to 38% too small, and those of square-planar gold(III) up to 1.9 mm/s off, most of all where the measured one is near zero.", "At Ba and Si, a coarser mesh of k-points may change the gradient by up to a quarter, or by 0.04 × 10²¹ V/m² where it is small."]}, "run_times": {"this_property": ["r²SCAN single point with electric field gradients (5 atoms, 3,456 k-points): 80 s on 4 vCPUs (Intel Xeon).", "r²SCAN single point with electric field gradients on a coarser k-mesh as a check (5 atoms, 2,048 k-points): 63 s on 4 vCPUs (Intel Xeon).", "r²SCAN single point (5 atoms, 864 k-points): 26 s on 4 vCPUs (AMD EPYC).", "Together these used 11 vCPU-minutes."]}}